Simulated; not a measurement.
{"subject": "A step of wet etching: the Si–H bond of Si(OSiH₃)(SiH₃)₂–H, attacked in water by H₂O₂, as an oxidant, with 3 further water molecules", "context": "The cluster is a free molecule that stands for one site of silicon's native oxide, with no lattice to hold it. The etchant is met in peroxide baths. Clusters and etchants are crossed systematically, so this needn't be a workable etch, and one step's rate isn't a film's etch rate.", "cluster_smiles": "[SiH3]O[Si:1]([SiH3])([SiH3])[H:2]", "etchant_smiles": "[OH:3][OH:4]", "numbered_atoms": "1 is the centre, 2 leaves it, and 3 or an atom like it attacks, and parts from 4. Protons on N, O, S and halogens are free to move, so the names are of the starting forms.", "total_charge": 0, "method": {"search": "A learned potential (OrbMol-v2), with a correction for the solvent that we fitted to DFT, searched at random for the complexes, intermediates and saddles, with protons passing directly or by way of the other molecules. It kept only paths on which the named etchant breaks the named bond, though a water may bind the centre too, and which leave the cluster's other bonds whole. So an attack by another of the molecules, on another bond or on a capping group may be faster. Most of that search ran on a quicker network that we taught to copy the potential, which then refined the lowest. All structures are closed shells, so no path by way of radicals, or of the solid's own electrons and holes, was searched.", "structures_and_vibrations": "B3LYP-D4 in PySCF, in a C-PCM continuum of water with SMD's radii (but at least 2 Å for metals), then converged the lowest candidates, followed each saddle downhill to both its ends by relaxations in short steps, and gave the vibrations, by differences of its forces. Its basis is def2-SVP on H to F, and def2-TZVP on heavier atoms without the main groups' f functions, with diffuse functions on N, chalcogens and halogens. Every structure, vibration and energy here is from DFT or beyond. ", "energies": "Final energies are single points by PySCF, in the def2-TZVPD basis with density fitting, in SMD's continuum of water at 25 °C, with SMD18's radii for Br and I and at least 2 Å for each metal. Elements past Kr have def2's scalar-relativistic core potentials, and there is no other relativity, no spin–orbit coupling and no counterpoise correction. The second continuum is C-PCM, with 1.2 times the van der Waals radii (1.32 Å for H, and at least 2.4 Å for metals) and no surface tensions. The values in a vacuum are on the same structures. There most ions with two or more negative charges don't bind their last electrons, which only the basis holds in. CCSD(T) is a composite estimate of its basis limit in a vacuum, with ωB97M-V's solvation energy added: Hartree–Fock in quadruple zeta, MP2's correlation extrapolated from triple and quadruple zeta (both by PySCF), and Psi4's DLPNO-CCSD(T) less its local MP2 in triple zeta, with its normal cut-offs, but for a tight one on pairs and looser ones on triples. The bases are jun-cc-pV(n+d)Z for H, B to F and Al to Cl, cc-pwCVnZ for the d block, and aug-cc-pwCVnZ less its highest diffuse shell for the heavier p block, with core potentials from Cu on. The d block's outer cores and the heavier p block's d shells are correlated, and other cores are frozen. On 14 small reactions of ours, the local approximation was 0.014 eV (0.6% of their mean size) from canonical CCSD(T) on average, and at most 0.04 eV (3%), and bound every complex a little too weakly.", "charges_and_bond_orders": "Charges, Wiberg's bond orders (both in intrinsic atomic orbitals) and frontier levels are ωB97M-V's in SMD. Atoms are numbered by their lines in that point's own structure, and angles are in degrees.", "free_energies": "A free energy adds to each method's energy the zero-point and thermal terms of a rigid rotor and harmonic oscillator, with Grimme's free-rotor entropy for soft modes, at 1 mol/L. Each state is the lowest arrangement that was found for it, with no symmetry number or entropy of conformers, so values are for one bond. Changes of conformer and of hydrogen bonds, the moves of protons away from an intermediate's centre or within the reactants' and products' complexes, and a metal's uptake of water are all taken to be fast.", "barriers_and_rates": "The barrier is the largest rise in free energy along the path, from the separate reactants, their complex, or any intermediate that is reached before that rise's top. B3LYP-D4, with estimated thermal terms, judges which minima off the path are so reached. But where such a minimum seemed deep enough to raise the barrier, and its way in lay within about 30 kJ/mol of that top, ωB97M-V at 25 °C settles it for all methods. Every method's barrier is along the path that is lowest by ωB97M-V, which needn't be its own lowest. Rates are Eyring's, with no tunnelling or recrossing. The continuum is that of pure water at 25 °C at every temperature, which is a rough stand-in for a hot or concentrated bath, and its own entropy is counted in the energy. Bringing molecules together costs a gas's entropy here, so a barrier from the separate reactants probably grows too fast with temperature, by roughly 15 kJ/mol in 100 K, and these rates give no reliable activation energy."}, "known_errors": "These calculations missed their check against measurements, in every method. On 31 measured rates of molecules in water, ωB97M-V's barriers are 13 kJ/mol (17%) off on average, which is over a hundredfold in rate. It orders 49 of 53 clearly different pairs of molecules' rates rightly, but its differences are about as far off as the measured ones are large. Against 19 etch rates of Si, Ge and their compounds, each taken as one site's barrier, it's 27 kJ/mol (30%) off, and orders only 16 of 21 clear pairs rightly, so it doesn't predict selectivities. Its 22 activation energies are 30 kJ/mol (51%) too low on average. No molecule tested an oxidation, fluoride's attack on Si, or any bond of Si or Ge but Si–O, and nothing tested HfO₂, ZrO₂, a low-k film or any III–V compound but AlN. For Si–Si and Si–H bonds, ωB97M-V's barriers are 4 kJ/mol (5%) off on average against five etch rates of silicon, in baths with no oxidant. In our oxidations by peroxides, ωB97M-V is on average 14 kJ/mol (about 12% of the barrier) above CCSD(T) at 100 highest saddles whose O–O is over 1.7 Å, by up to 49, but on average level with it at 292 shorter ones. So a barrier with a long O–O is probably too high, and its choice between two mechanisms with unlike O–O lengths is unreliable. The products' complex is the lowest oxidised form that was found, which may lie further steps beyond the last saddle. In our own tests, three new searches in place of the one, with an earlier and less thorough way of following them up, moved 102 barriers by 4 kJ/mol (6%) on average, 13 of them by over 10, and by at most 26. Converging and vibrating the structures again in a triple-zeta basis on every atom moved 21 smaller cases' barriers by 1.2 kJ/mol (1.4%) on average, and by at most 4. The forces leave out the grid's response. Adding it, on a finer grid, moved 34 structures' free energies by 0.3 kJ/mol on average (0.4% of a typical barrier), and by at most 3.", "separate_reactants": {"about": "The zero of every level is the cluster alone at 1 mol/L, and the etchant together with its waters at 1 mol/L, each in the continuum.", "cluster": {"centre": "Si3", "centre's_charge": 0.69, "centre's_neighbours": [{"atoms": "Si3–H9", "group": "H, which leaves", "length_ang": 1.487, "bond_order": 0.92, "charge": -0.14}, {"atoms": "Si3–O2", "group": "O(Si)", "length_ang": 1.66, "bond_order": 0.72, "charge": -1.01, "hydrogen_bonds_accepted": 0, "angle_from_the_leaving_atom": 107}, {"atoms": "Si3–Si4", "group": "SiH₃", "length_ang": 2.354, "bond_order": 0.96, "charge": 0.35, "angle_from_the_leaving_atom": 109}, {"atoms": "Si3–Si5", "group": "SiH₃", "length_ang": 2.353, "bond_order": 0.96, "charge": 0.36, "angle_from_the_leaving_atom": 110}], "highest_filled_eV": -9.36, "lowest_empty_eV": 0.817}, "etchant_with_its_waters": {"molecules": "H₂O₂ + 3 H₂O", "highest_filled_eV": -10.452}}, "mechanism": "oxidation in several steps", "lowest_path_found": [{"point": "the reactants' complex", "molecules": "Si₄H₁₀O + H₂O₂ + 3 H₂O", "free_energy_at_25_C_kJ_per_mol": {"ωB97M-V": 31.0, "PBE0-D3(BJ)": 29.8, "r²SCAN-D4": 29.8, "LC-ωPBE-D3(BJ)": 31.7, "ωB97M-V in C-PCM": 35.3}, "energy_without_thermal_terms_by_ωB97M-V_kJ_per_mol": -25.9, "centre": "Si3", "centre's_charge": 0.65, "centre's_neighbours": [{"atoms": "Si3–H6", "group": "H, which leaves", "length_ang": 1.49, "bond_order": 0.92, "charge": -0.14}, {"atoms": "Si3–O2", "group": "O(Si)", "length_ang": 1.679, "bond_order": 0.69, "charge": -0.99, "hydrogen_bonds_accepted": 1, "angle_from_the_leaving_atom": 108}, {"atoms": "Si3–Si4", "group": "SiH₃", "length_ang": 2.352, "bond_order": 0.97, "charge": 0.37, "angle_from_the_leaving_atom": 109}, {"atoms": "Si3–Si5", "group": "SiH₃", "length_ang": 2.349, "bond_order": 0.98, "charge": 0.39, "angle_from_the_leaving_atom": 110}]}, {"point": "saddle 1", "what": "Between the two ends of its descents, Si3–O8 forms, H22 moves from O8 to O10 and H26 moves from O10 to O11.", "unstable_mode_per_cm": "528i", "that_mode_mostly_changes": ["O10–H26", "O11–H26"], "free_energy_at_25_C_kJ_per_mol": {"ωB97M-V": 73.9, "PBE0-D3(BJ)": 69.8, "r²SCAN-D4": 58.5, "LC-ωPBE-D3(BJ)": 73.0, "ωB97M-V in C-PCM": 82.4}, "energy_without_thermal_terms_by_ωB97M-V_kJ_per_mol": 19.0, "note": "By ωB97M-V, with the thermal terms, it lies under a neighbouring minimum, and so is no barrier from that side.", "centre": "Si3", "centre's_charge": 0.69, "centre's_neighbours": [{"atoms": "Si3–H6", "group": "H, which leaves", "length_ang": 1.493, "bond_order": 0.89, "charge": -0.18}, {"atoms": "Si3–O2", "group": "O(Si)", "length_ang": 1.814, "bond_order": 0.48, "charge": -1.02, "hydrogen_bonds_accepted": 1, "angle_from_the_leaving_atom": 90}, {"atoms": "Si3–Si4", "group": "SiH₃", "length_ang": 2.354, "bond_order": 0.95, "charge": 0.35, "angle_from_the_leaving_atom": 116}, {"atoms": "Si3–Si5", "group": "SiH₃", "length_ang": 2.365, "bond_order": 0.92, "charge": 0.32, "angle_from_the_leaving_atom": 126}, {"atoms": "Si3–O8", "group": "O(O)", "length_ang": 1.926, "bond_order": 0.41, "charge": -0.52, "hydrogen_bonds_accepted": 1, "angle_from_the_leaving_atom": 86}], "other_changing_bonds": [{"atoms": "O8–H22", "length_ang": 1.548, "bond_order": 0.18}, {"atoms": "O10–H22", "length_ang": 1.027, "bond_order": 0.66}, {"atoms": "O10–H26", "length_ang": 1.238, "bond_order": 0.39}, {"atoms": "O11–H26", "length_ang": 1.182, "bond_order": 0.44}]}, {"point": "intermediate 1", "what": "an adduct", "molecules": "Si₄H₁₁O₃⁻ + H₃O⁺ + 2 H₂O", "free_energy_at_25_C_kJ_per_mol": {"ωB97M-V": 78.2, "PBE0-D3(BJ)": 75.6, "r²SCAN-D4": 64.9, "LC-ωPBE-D3(BJ)": 78.7, "ωB97M-V in C-PCM": 88.1}, "energy_without_thermal_terms_by_ωB97M-V_kJ_per_mol": 16.7, "centre": "Si3", "centre's_charge": 0.69, "centre's_neighbours": [{"atoms": "Si3–H6", "group": "H, which leaves", "length_ang": 1.493, "bond_order": 0.89, "charge": -0.18}, {"atoms": "Si3–O2", "group": "O(Si)", "length_ang": 1.831, "bond_order": 0.46, "charge": -1.02, "hydrogen_bonds_accepted": 1, "angle_from_the_leaving_atom": 89}, {"atoms": "Si3–Si4", "group": "SiH₃", "length_ang": 2.356, "bond_order": 0.95, "charge": 0.34, "angle_from_the_leaving_atom": 116}, {"atoms": "Si3–Si5", "group": "SiH₃", "length_ang": 2.365, "bond_order": 0.92, "charge": 0.32, "angle_from_the_leaving_atom": 125}, {"atoms": "Si3–O8", "group": "O(O)", "length_ang": 1.9, "bond_order": 0.43, "charge": -0.54, "hydrogen_bonds_accepted": 1, "angle_from_the_leaving_atom": 87}]}, {"point": "saddle 2", "what": "Between the two ends of its descents, H6–O8 forms, Si3–H6 breaks, O7–O8 breaks and H26 moves from O10 to O7.", "unstable_mode_per_cm": "567i", "that_mode_mostly_changes": ["H6–O8", "O7–O8"], "free_energy_at_25_C_kJ_per_mol": {"ωB97M-V": 128.6, "PBE0-D3(BJ)": 109.5, "r²SCAN-D4": 75.2, "LC-ωPBE-D3(BJ)": 144.4, "ωB97M-V in C-PCM": 136.0}, "energy_without_thermal_terms_by_ωB97M-V_kJ_per_mol": 76.1, "centre": "Si3", "centre's_charge": 0.86, "centre's_neighbours": [{"atoms": "Si3–H6", "group": "H, which leaves", "length_ang": 1.603, "bond_order": 0.58, "charge": -0.19}, {"atoms": "Si3–O2", "group": "O(Si)", "length_ang": 1.708, "bond_order": 0.57, "charge": -1.03, "hydrogen_bonds_accepted": 0, "angle_from_the_leaving_atom": 160}, {"atoms": "Si3–Si4", "group": "SiH₃", "length_ang": 2.364, "bond_order": 0.91, "charge": 0.28, "angle_from_the_leaving_atom": 88}, {"atoms": "Si3–Si5", "group": "SiH₃", "length_ang": 2.352, "bond_order": 0.92, "charge": 0.32, "angle_from_the_leaving_atom": 92}, {"atoms": "Si3–O8", "group": "O(O)", "length_ang": 1.746, "bond_order": 0.59, "charge": -0.53, "hydrogen_bonds_accepted": 1, "angle_from_the_leaving_atom": 65}], "other_changing_bonds": [{"atoms": "H6–O8", "length_ang": 1.805, "bond_order": 0.16}, {"atoms": "O7–O8", "length_ang": 1.635, "bond_order": 0.78}, {"atoms": "O7–H26", "length_ang": 1.412, "bond_order": 0.25}, {"atoms": "O10–H26", "length_ang": 1.072, "bond_order": 0.58}]}, {"point": "the products' complex", "molecules": "Si₄H₁₀O₂ + 4 H₂O", "free_energy_at_25_C_kJ_per_mol": {"ωB97M-V": -416.7, "PBE0-D3(BJ)": -414.6, "r²SCAN-D4": -417.8, "LC-ωPBE-D3(BJ)": -418.6, "ωB97M-V in C-PCM": -414.8}, "energy_without_thermal_terms_by_ωB97M-V_kJ_per_mol": -476.0, "centre": "Si3", "centre's_charge": 1.04, "centre's_neighbours": [{"atoms": "Si3–H6", "group": "H(O), which leaves", "length_ang": 2.292, "bond_order": 0, "charge": 0.39}, {"atoms": "Si3–O2", "group": "O(Si)", "length_ang": 1.66, "bond_order": 0.7, "charge": -1.0, "hydrogen_bonds_accepted": 0}, {"atoms": "Si3–Si4", "group": "SiH₃", "length_ang": 2.354, "bond_order": 0.94, "charge": 0.34}, {"atoms": "Si3–Si5", "group": "SiH₃", "length_ang": 2.353, "bond_order": 0.93, "charge": 0.34}, {"atoms": "Si3–O8", "group": "OH", "length_ang": 1.657, "bond_order": 0.77, "charge": -0.89, "hydrogen_bonds_accepted": 1}]}], "barrier": {"at_25_C_kJ_per_mol": {"ωB97M-V": 128.6, "PBE0-D3(BJ)": 109.5, "r²SCAN-D4": 75.2, "LC-ωPBE-D3(BJ)": 144.4, "ωB97M-V in C-PCM": 136.0}, "range_over_the_methods_kJ_per_mol": 69.2, "that_range_as_percent_of_ωB97M-V's_barrier": 54, "by_ωB97M-V_it_runs": "from the separate reactants to saddle 2", "its_parts_by_ωB97M-V_kJ_per_mol": {"energy_in_a_vacuum": 76.2, "the_continuum": -0.1, "zero_point_energy": -4.6, "thermal_enthalpy": -3.1, "minus_T_times_entropy": 60.2}, "the_same_rise_by_the_structures'_B3LYP-D4_kJ_per_mol": 120.5}, "rates": [{"celsius": 25, "barrier_by_ωB97M-V_kJ_per_mol": 128.6, "log10_of_the_rate_per_second_with_1_mol_per_L_of_etchant": {"ωB97M-V": -9.7, "PBE0-D3(BJ)": -6.4, "r²SCAN-D4": -0.4, "LC-ωPBE-D3(BJ)": -12.5, "ωB97M-V in C-PCM": -11.0}, "log10_of_the_dilute_rate_constant_from_the_separate_reactants_by_ωB97M-V_L_per_mol_s": -9.7}, {"celsius": 80, "barrier_by_ωB97M-V_kJ_per_mol": 140.1, "log10_of_the_rate_per_second_with_1_mol_per_L_of_etchant": {"ωB97M-V": -7.9, "PBE0-D3(BJ)": -5.0, "r²SCAN-D4": 0.0, "LC-ωPBE-D3(BJ)": -10.2, "ωB97M-V in C-PCM": -8.9}}], "net_reaction": {"about": "That bond's reaction with the neutral reagent, between separate molecules in the continuum with no explicit water, each at 1 mol/L but for water, which is pure. The path's own products may differ from these, as by taking up water. Against eight measured equilibria, ωB97M-V's net reactions are 28 kJ/mol (109%) too favourable for the four in which HF replaces a borate's OH, and 6 (47%) off on average for the rest.", "smiles": "OO + [SiH3]O[SiH]([SiH3])[SiH3] >> O + O[Si]([SiH3])([SiH3])O[SiH3]", "free_energy_at_25_C_kJ_per_mol": {"ωB97M-V": -431.1, "PBE0-D3(BJ)": -423.4, "r²SCAN-D4": -426.7, "LC-ωPBE-D3(BJ)": -431.0, "CCSD(T)": -441.8, "ωB97M-V in C-PCM": -428.7}, "energy_without_thermal_terms_by_ωB97M-V_kJ_per_mol": -448.7}, "other_saddles_or_held_points": {"about": "These are the structures' own B3LYP-D4 energies, with no thermal terms, above the reactants' complex. None is on the paths above.", "list": [{"between": ["the reactants' complex", "the products' complex"], "is_a_saddle": true, "energy_kJ_per_mol": 123.5, "changing_bonds_ang": ["Si–H 1.62", "Si–O 2.89", "H–O 1.32", "O–O 1.81"]}]}, "starts_in_the_search": 8279, "series": ["Si–H, with SiH₃ or OSiH₃ on the centre, in which what changes is the number of OSiH₃ groups on the centre", "Si(OSiH₃)(SiH₃)₂–H with each etchant"], "structures_ang": {"the separate cluster": ["Si -1.988 0.115 1.607", "O -0.361 0.259 1.408", "Si 0.910 0.146 0.347", "Si 0.977 -1.999 -0.621", "Si 0.717 1.803 -1.314", "H -2.421 -1.257 1.243", "H -2.692 1.095 0.742", "H -2.300 0.384 3.029", "H 2.152 0.371 1.133", "H 2.162 -2.101 -1.514", "H 1.068 -3.056 0.421", "H -0.248 -2.240 -1.430", "H 0.690 3.165 -0.717", "H -0.537 1.604 -2.089", "H 1.871 1.711 -2.247"], "the reactants' complex": ["Si -1.365 2.440 -1.458", "O -0.061 1.503 -1.024", "Si 1.309 1.718 -0.078", "Si 0.847 1.103 2.144", "Si 3.060 0.453 -1.003", "H 1.664 3.165 -0.121", "O -2.492 -0.356 0.881", "O -2.992 -1.066 -0.273", "O -0.605 -1.169 -1.594", "O 0.580 -2.782 0.306", "O -1.338 -2.386 2.213", "H -2.081 2.896 -0.245", "H -0.886 3.616 -2.223", "H -2.244 1.599 -2.297", "H 1.950 1.593 3.014", "H -0.432 1.707 2.603", "H 0.762 -0.372 2.274", "H 2.779 -0.999 -0.868", "H 3.243 0.777 -2.443", "H 4.315 0.767 -0.271", "H -2.103 -1.093 1.431", "H -2.186 -1.133 -0.846", "H -0.546 -1.384 -2.538", "H -0.336 -0.229 -1.514", "H 1.432 -2.387 0.547", "H 0.233 -2.207 -0.416", "H -0.613 -2.592 1.568", "H -1.896 -3.178 2.230"], "saddle 1": ["Si -0.880 -3.098 -0.610", "O -0.517 -1.504 -0.607", "Si -0.680 -0.013 0.414", "Si -2.655 -0.595 1.557", "Si 1.378 -0.526 1.458", "H -0.857 0.811 -0.818", "O -1.713 2.508 1.074", "O -0.556 1.667 1.347", "O 1.249 -0.546 -2.453", "O 1.361 2.926 0.182", "O 1.985 1.888 -1.911", "H -2.330 -3.323 -0.860", "H -0.108 -3.755 -1.697", "H -0.531 -3.753 0.678", "H -2.706 -2.065 1.808", "H -3.886 -0.268 0.780", "H -2.770 0.079 2.879", "H 1.262 -1.873 2.084", "H 2.473 -0.620 0.451", "H 1.843 0.409 2.520", "H -1.697 2.602 0.102", "H 0.616 2.443 0.698", "H 0.607 -0.960 -1.820", "H 2.026 -1.126 -2.444", "H 2.135 2.974 0.767", "H 1.661 2.357 -0.876", "H 1.619 2.429 -2.632", "H 1.670 0.931 -2.070"], "intermediate 1": ["Si -0.853 -3.055 -0.619", "O -0.501 -1.459 -0.604", "Si -0.691 0.026 0.451", "Si -2.679 -0.620 1.537", "Si 1.373 -0.496 1.479", "H -0.857 0.857 -0.778", "O -1.753 2.499 1.159", "O -0.592 1.657 1.421", "O 1.236 -0.537 -2.440", "O 1.388 2.908 0.186", "O 1.989 1.815 -1.979", "H -2.297 -3.291 -0.889", "H -0.062 -3.701 -1.700", "H -0.515 -3.715 0.670", "H -2.705 -2.093 1.775", "H -3.897 -0.316 0.732", "H -2.848 0.037 2.862", "H 1.279 -1.861 2.072", "H 2.465 -0.553 0.466", "H 1.834 0.415 2.564", "H -1.692 2.671 0.199", "H 0.657 2.471 0.720", "H 0.591 -0.927 -1.787", "H 2.009 -1.125 -2.425", "H 2.156 2.971 0.776", "H 1.712 2.231 -1.044", "H 1.604 2.368 -2.681", "H 1.649 0.828 -2.121"], "saddle 2": ["Si 1.624 1.531 -1.699", "O 0.979 0.103 -1.254", "Si 0.841 -1.013 0.033", "Si 1.512 0.296 1.883", "Si 2.524 -2.548 -0.553", "H 0.191 -2.050 1.068", "O -1.551 -0.780 -1.603", "O -0.822 -1.434 -0.293", "O -2.587 -0.731 1.724", "O -1.776 1.655 -1.168", "O -2.235 1.886 1.281", "H 1.297 2.603 -0.723", "H 1.088 1.912 -3.029", "H 3.106 1.439 -1.799", "H 2.556 1.327 1.600", "H 0.370 1.028 2.507", "H 2.065 -0.601 2.940", "H 3.694 -1.939 -1.253", "H 3.054 -3.246 0.655", "H 1.999 -3.612 -1.461", "H -2.422 -1.205 -1.500", "H -3.479 -1.023 1.480", "H -2.395 0.933 1.538", "H -1.998 -1.069 1.009", "H -1.959 1.793 -0.137", "H -1.692 0.603 -1.355", "H -1.436 2.153 1.765", "H -2.547 1.990 -1.657"], "the products' complex": ["Si -1.060 -1.958 1.267", "O 0.129 -1.052 0.561", "Si 1.073 0.303 0.734", "Si 1.146 0.946 2.997", "Si 3.152 -0.245 -0.222", "H 0.462 1.579 -1.068", "O -0.448 -1.151 -2.487", "O 0.371 1.570 -0.069", "O 0.531 1.382 -2.709", "O -2.948 -0.345 -1.733", "O -2.411 1.650 0.080", "H -2.159 -1.081 1.738", "H -1.566 -2.908 0.252", "H -0.496 -2.699 2.420", "H 2.005 2.148 3.160", "H 1.702 -0.154 3.829", "H -0.223 1.263 3.486", "H 3.811 -1.311 0.579", "H 2.968 -0.743 -1.612", "H 4.049 0.941 -0.255", "H -0.039 -1.417 -1.647", "H -1.427 1.676 0.088", "H 0.228 0.437 -2.751", "H 1.439 1.377 -3.051", "H -1.374 -0.907 -2.230", "H -2.799 0.355 -1.047", "H -2.658 1.379 0.977", "H -3.460 -1.034 -1.285"]}, "run_times": ["search by a learned potential (OrbMol-v2) plus a model of solvation (28 atoms): 605 s on 32 vCPUs (AMD EPYC).", "convergence of saddles, with the descents to their ends, by B3LYP-D4 in C-PCM water, in PySCF, 3 runs (28 atoms): 774 to 1,469 s each on 8 vCPUs (AMD EPYC, Intel Xeon).", "relaxation of the lowest candidates by B3LYP-D4 in C-PCM water, in PySCF, 4 runs (28 atoms): 39 to 516 s each on 8 vCPUs (AMD EPYC, Intel Xeon).", "vibrations by B3LYP-D4 in C-PCM water, in PySCF, 5 runs (28 atoms): 465 to 597 s each on 32 vCPUs (AMD EPYC, Intel Xeon).", "search by a learned potential (OrbMol-v2) plus a model of solvation, 3 runs (13 to 16 atoms): 121 to 149 s each on 16 vCPUs (AMD EPYC).", "relaxation of the lowest candidates by B3LYP-D4 in C-PCM water, in PySCF, 5 runs (3 to 16 atoms): 17 to 224 s each on 4 vCPUs (AMD EPYC).", "vibrations by B3LYP-D4 in C-PCM water, in PySCF, 2 runs (15 to 16 atoms): 168 to 179 s each on 16 vCPUs (Intel Xeon).", "vibrations by B3LYP-D4 in C-PCM water, in PySCF, 3 runs (3 to 13 atoms): 7 to 184 s each on 4 vCPUs (AMD EPYC, Intel Xeon).", "search by a learned potential (OrbMol-v2) plus a model of solvation, 2 runs (3 to 4 atoms): 10 to 60 s each on 4 vCPUs (AMD EPYC).", "def2-TZVPD single points in PySCF, in four functionals in SMD water, and in ωB97M-V also in C-PCM and a vacuum, 10 runs (3 to 28 atoms): 18 to 1,168 s each on 4 vCPUs (AMD EPYC, Intel Xeon)."]}